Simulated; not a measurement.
{"formula": "YMgPd4In2", "space_group": "R-3m", "property": "optical response and colour of a metal", "method": {"name": "r²SCAN", "program": "dft", "known_error": "In our tests on 21 metals, its reflectance near 633 nm missed the measured one by 4 percentage points in the median, but by 19 to 28 in copper, TiN and AuAl₂, and in an earlier test by 38 in VN."}, "notes": ["The spectrum is that of independent particles, without local fields or spin–orbit coupling. The free electrons' damping isn't calculated, but taken as 0.1 eV. The transitions between bands are smeared by 0.1 eV, and their lifetimes, which would smooth peaks and dips, are left out.", "A reflectance is a flat surface's at normal incidence, and the colour is that of its mirror reflection in daylight. They and ε are means over polarisations. The film is free-standing and has that mean ε, and the sunlight is AM1.5G. The sphere is far smaller than the wavelength, and a value for a range is a mean over photon energy. The dip is the lowest clear local minimum from 390 to 750 nm, and its place is only rough.", "The lowest plasmon is taken as the first energy at which ε₁ rises through zero with an ε₂ under 2, or under 5 if that zero is sharp. The strongest peak of energy loss can lie far higher. Over 8 eV ε₁ often grazes zero, so the plasmon can be many eV wide, and another zero could have counted. Its energy hasn't been tested against measurement."], "values": {"unscreened_plasma_energy_of_free_electrons_eV": 5.43, "least_unscreened_plasma_energy_over_polarisations_eV": 4.5, "polarisation_of_plasmon_and_onset": "across c", "lowest_plasmon_eV": 12.24, "interband_onset_eV": null, "reflectance_percent": {"450 nm": 39, "550 nm": 55, "633 nm": 62, "650 nm": 63}, "permittivity_at_633_nm": {"ε1": -7.5, "ε2": 12}, "dip_in_reflectance": {"wavelength_nm": 420, "reflectance_percent": 35}, "interband_ε2": {"0.5 eV": 90, "0.75 eV": 40, "1 eV": 23, "1.25 eV": 13, "1.5 eV": 13, "2 eV": 11, "3 eV": 7.2, "5 eV": 5.6}, "plasmonic_quality_−ε1/ε2_at_633_nm": 0.64, "colour_CIELAB": {"L*": 79, "a*": 0, "b*": 17, "C*": 17}, "sunlight_absorbed_by_an_opaque_piece_percent": 34, "daylight_through_a_10_nm_film_percent": 41, "width_of_hyperbolic_range_eV": 0.0, "absorption_of_a_small_sphere_in_water_um2_per_um3": {"400 to 700 nm": 28, "700 to 1350 nm": 5.2}, "mean_interband_ε2_from_800_to_2500_nm": 29}, "structure": {"cell": {"a": 4.665, "c": 22.88}, "sites": [["Y", "3a", 0, 0, 0], ["Mg", "3b", 0, 0, 0.5], ["Pd", "6c", 0, 0, 0.1266], ["Pd", "6c", 0, 0, 0.3818], ["In", "6c", 0, 0, 0.2478]], "relaxed_in": "r²SCAN", "starting_structure": "a calculated one from the Alexandria database"}, "ground_state": {"method": "r²SCAN", "program": "dft", "energy_above_hull_meV_per_atom": 18, "magnetic_order": "none"}, "notes_on_the_results": {"notes": ["The free electrons' plasma energy is 5.43 eV (5.8 across c and 4.5 along c). The plasmon is given for light polarised across c, where the crystal conducts best. That polarisation's ε₁ first rises through zero at 2.70 eV, but with an ε₂ of 6.1 that is too damped to count as a plasmon. The lowest zero that is sharp, or has little loss, is the plasmon at 12.24 eV.", "Up to 8 eV, the mean ε₂ of the transitions between bands has a local peak of 10 at 3.8 eV. For light polarised across c, the ε₂ of the transitions between bands is already over 1 at 0.3 eV, the lowest energy that is looked at, so no onset is given. A clear window, in which it stays under 1 just above the plasmon, is looked for only where the plasmon lies under 5 eV.", "At 633 nm, depending on the polarisation, it reflects 60% across c and 65% along c, a contrast of 5 points.", "The absorption of a small sphere of it in water has no strong, clear peak between 0.5 and 5 eV, but rises to 80 μm² per μm³ by 5 eV. The sphere's plasmon needs ε₁ near −3.5 and a small ε₂.", "From 2.71 eV to 3.86 eV, ε₁ is negative for one polarisation and positive for another, and that is the widest of several such stretches. But to count as hyperbolic it has to be larger in size than ε₂ in both, and no such range is 0.05 eV wide. Within that stretch it comes nearest at 2.92 eV, where ε is 1.9 + 6.4i across c and −2.4 + 8.1i along c."]}, "run_times": {"this_property": ["r²SCAN single point with independent-particle optics (8 atoms, 500 k-points, 129 bands, k·p interpolation between the k-points): 1.7 min on 4 vCPUs (AMD EPYC)."]}}